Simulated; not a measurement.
{"formula": "Co2VSi", "space_group": "P4/mmm", "property": "orbital make-up of the electronic states", "method": {"name": "r²SCAN, with Löwdin's projections of the states", "program": "our DFT code", "known_error": "In our tests on 61 crystals, our DFT code and VASP agreed within 0.05 eV on a centre and 1 point on a share nine times in ten, but another choice of orbitals often changes a share by 10 to 60% of itself, and typically moves a centre by 0.1 eV, or by 0.3 for an early metal's d and 0.7 for a metal's p."}, "notes": ["Our DFT code projects the states on free atoms' orbitals, made orthogonal by Löwdin's method, and our own script averages over energy, so counts and shares are approximate.", "A shell's centre is the mean energy of the middle 80% of its filled states, over all its element's atoms, and its marks are the means around their 10% and 90% points. Its count includes its share of the bonds, so a formally empty shell has one too.", "Energies are from the Fermi level, and states are counted down to −12 eV, or −17 for V 3d and Si 3p. A shell may have gaps between its marks, so its centre is a mean and needn't be a level. Weight in a distant band can pull a mark far out, and the centre too.", "Densities of states are of both spins, and are converged to about 5%, except beside narrow peaks and in dips. Those at the Fermi level are averaged over about 0.1 eV, so beside a steep edge they take in its tail.", "The rest of the states lies in shells that aren't named, such as most elements' outer s, or in no orbital, as between the atoms. Most metals' empty p shells aren't projected on, so their neighbours' counts and shares take in part of that weight.", "The remaining notes are on the crystal's structure and ground state.", "r²SCAN puts the magnetic metals Cr, Fe and Co too low in energy beside many of their compounds, so one that has been made can seem unstable, most of all where that element is among its competing phases."], "structure": {"cell": {"a": 2.605, "c": 6.384}, "sites": [["Co", "2g", 0, 0, 0.2825], ["V", "1c", 0.5, 0.5, 0], ["Si", "1d", 0.5, 0.5, 0.5]], "relaxed_in": "r²SCAN", "starting_structure": "a calculated one from the Alexandria database"}, "values": {"filled_shells": {"Co 3d": {"electrons_per_atom": 8.0, "centre_eV": -2.53, "lower_mark_eV": -4.7, "upper_mark_eV": -1.1}, "V 3d": {"electrons_per_atom": 3.9, "centre_eV": -2.08, "lower_mark_eV": -4.1, "upper_mark_eV": -0.4}, "Si 3p": {"electrons_per_atom": 3.0, "centre_eV": -5.98, "lower_mark_eV": -10.3, "upper_mark_eV": -2.2}}, "states_at_the_fermi_level_per_eV_per_atom": 0.45, "mean_states_per_eV_per_atom_in_ranges_from_the_fermi_level": {"−1.5 to 0 eV": 0.75, "−0.3 to 0 eV": 0.4, "0 to 0.3 eV": 0.71, "0 to 1.5 eV": 0.83}, "shares_at_the_fermi_level_percent": {"Co 3d": 50, "V 3d": 44, "Si 3p": 2, "the rest": 4}, "states_at_the_fermi_level_per_eV_per_atom_of_its_element": {"Co 3d": 0.45, "V 3d": 0.78, "Si 3p": 0.041}}, "ground_state": {"method": "r²SCAN", "program": "our DFT code", "energy_above_hull_meV_per_atom": 152, "magnetic_order": "none"}, "notes_on_the_results": {"notes": ["Within 1.5 eV of the Fermi level the density of states, per eV and atom and averaged over about 0.1 eV, is highest (1.22) at the lower end of that range. Within 1.5 eV of the Fermi level it is lowest (0.39) at −0.15 eV.", "The remaining notes are on the crystal's structure and ground state.", "The crystal lies 152 meV per atom above another structure of this formula, one from the Materials Project in space group Fm-3m."]}, "run_times": {"this_property": ["Our DFT code, r²SCAN single point with density of states (4 atoms, 1,176 k-points, 6,875-point k-mesh for the density of states, spin-polarised): 76 s on 4 vCPUs (Intel Xeon)."]}}